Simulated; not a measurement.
{"formula": "Ga7Te10", "space_group": "R32", "property": "refractive index and optical absorption", "method": {"name": "r²SCAN+rVV10 by independent particles, moved to HSE06's gap, without excitons, local fields, phonons or spin–orbit coupling", "program": "dft", "known_error": "In our tests on 54 crystals with direct gaps over 1.2 eV, it missed the refractive index measured below the gap by 3% on average, while Abbe numbers were about a quarter too high, and absorption near the edge was often only half the measured."}, "notes": ["If p, d or f levels of Te form a band edge, spin–orbit coupling mixes them, which can brighten a weak or forbidden transition, though not one that parity forbids.", "The onsets share the error of HSE06's gap. In our tests on 150 semiconductors to which it gave 1 to 4 eV, HSE06 missed the measured gap by 0.3 eV on average, and was up to about 1 eV too narrow in ionic ones.", "Coordinates of k are in the reciprocal axes of the conventional cell.", "The remaining notes are on the crystal's structure and ground state.", "Without spin–orbit coupling, a narrow gap in r²SCAN+rVV10 of a compound of Sb, Te, Hg or Tl can be too wide as well as too narrow."], "caution": "Some of these results are doubtful; see the notes after them.", "structure": {"cell": {"a": 14.389, "c": 17.886}, "sites": [["Ga", "6c", 0, 0, 0.069], ["Ga", "18f", 0.0042, 0.4166, 0.7488], ["Ga", "18f", 0.0787, 0.1929, 0.2691], ["Te", "6c", 0, 0, 0.332], ["Te", "9d", 0.5872, 0, 0], ["Te", "9e", 0.1717, 0, 0.5], ["Te", "18f", 0.0316, 0.4665, 0.3954], ["Te", "18f", 0.0532, 0.8621, 0.1279]], "relaxed_in": "r²SCAN+rVV10", "starting_structure": "a measured one from the Crystallography Open Database"}, "values": {"refractive_index_at_long_wavelengths": 3.0, "electronic_permittivity": 8.98, "refractive_index_at_589_nm": 3.5, "refractive_index_at_589_nm_by_polarisation": {"across c": 3.44, "along c": 3.62}, "birefringence_at_long_wavelengths": 0.03, "birefringence_at_589_nm": 0.178, "abbe_number": null, "onset_of_direct_absorption_at_1_per_μm_eV": 1.65, "onset_above_band_gap_eV": 0.07, "onset_of_direct_absorption_at_10_per_μm_eV": 2.58, "direct_absorption_at_589_nm_per_μm": 1.8, "efficiency_of_an_ideal_solar_cell_0.5_μm_thick_by_direct_absorption_percent": 26.0}, "ground_state": {"method": "r²SCAN+rVV10", "program": "dft", "energy_above_hull_meV_per_atom": 0, "magnetic_order": "none"}, "notes_on_the_results": {"notes": ["Every transition is moved up by 0.44 eV, which makes the least direct gap 1.61 eV, as in HSE06. The band gap in HSE06 is 1.59 eV, and without phonons nothing is absorbed between the two.", "The transition across r²SCAN+rVV10's least direct gap, at the zone-boundary point k = (0.5, 0, 0.5), is weak: its Kane energy 2|p|²/m is 0.15 eV, as a mean over polarisations (0.06 across c and 0.32 along c). The first transition at that point whose mean Kane energy is 1 eV or more lies 1.48 eV higher.", "The polarisations' onsets lie close together: their spread, from where one reaches 1 per μm to where all do, is 0.03 eV.", "Up to 9 eV, the mean ε₂, smoothed, has a peak of 14 at 4.0 eV.", "Light of 589 nm lies above the direct gap, so the index there is the real part of a complex one, which we haven't tested and which can change fast with the wavelength. The mean index rises by 0.4201 from 656 to 486 nm, for an Abbe number of 6.0, which doesn't count, since the crystal absorbs at or near those wavelengths.", "Sunlight (AM1.5G) offers 26.0 mA/cm² above the band gap of 1.59 eV, of which a film 500 nm thick on a mirror, with no reflection at its front, absorbs 22.0. With only the radiative loss of a perfect absorber with that gap, a film's efficiency would be 26.0%.", "Spin–orbit coupling, which is left out, narrows the least direct gap by 0.06 eV, and may move the onsets by as much."]}, "run_times": {"this_property": ["HSE06 single point with band energies (34 atoms, 2×2×2 k-mesh, bands at 2 k-points): 2.7 min on 32 vCPUs (AMD EPYC).", "r²SCAN+rVV10 single point with independent-particle optics, 2 runs (34 atoms, 3×3×3 k-mesh): 52 s (1 k-point for the optics, 54 empty bands) and 25 min (185 empty bands) on 16 vCPUs (AMD EPYC).", "Together these used 8.4 vCPU-hours."]}}